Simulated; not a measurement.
{"material": "amorphous HfSiO₄", "defect": "interstitial O", "method": "These results are calculated by density functional theory, in the hybrid HSE06 unless a key names another functional. The film is modelled by 6 periodic cells, with no surface, which were chosen from 8 for a low energy, a wide gap and few dangling bonds. First the learned potential PET-MAD-S 1.6 quenched them from the melt at about 70 K/ps, with springs to keep hot anions from pairing. r²SCAN then aged each by keeping whichever of over 100 local disturbances lowered it, and r²SCAN+rVV10 relaxed it to zero stress. Plain r²SCAN then relaxed its atoms once more. Each site is a random hollow of a cell. The film only relaxes about the defect, and isn't melted or annealed with it. The search can move the defect by a bond or more, and to another place at each charge. Our plane-wave PAW DFT code relaxed each charge at fixed volume and spin, first in r²SCAN (500 eV) from distorted starts and from the neighbouring charges' structures, and then in HSE06 (450 eV) from the best of those, at Γ. Spin–orbit coupling and zero-point motion are left out. Charged cells have Kumagai and Oba's correction, and vertical levels that of Gake et al., both in our own code, with the film's dielectric constants from perturbation theory in r²SCAN, at Γ in one to three of its cells.", "known_error": "In our tests, mostly on vacancies, H and main-group guests in oxides and nitrides, a site's thermodynamic level in HSE06 moved by 0.05 eV in VASP at the same structures (root mean square), by 0.2 in a cell four times as large, and by 0.2 with 60% more starts, which moved a mean of six sites by 0.1. Most hardly moved, and a few by 1 eV or more. Those starts moved HSE06's vertical levels by 0.4 eV, and formation energies in both HSE06 and r²SCAN by 0.2, apart from two sites in Si₃N₄. Where we compared them, HSE06's gaps of such cells lay from about 1.5 eV under measured ones (SiO₂ and AlN) to about 1 over (Nb₂O₅), so whether a level near an edge is in a real film's gap isn't settled.", "check_against_measurements": "In HSE06, eleven vertical levels in amorphous oxides were 0.9 eV from measured absorption, photoemission and detrapping energies (root mean square), which misses our bar of 0.6, though an absorption also has the attraction that these leave out. The error in a change was 1.2 eV, against 2.1 for predicting none. HSE06's thermodynamic levels in two silicate glasses failed against redox potentials in melts: under 80% of pairs were in order, and changes were worse than predicting none. A melt compensates each charge and these cells don't, and the errors follow the defect's charge, by about 1 eV for each unit.", "definitions": "A level is the Fermi level at which two relaxed charges are equal in energy, whatever barrier lies between them. A vertical level keeps the atoms of its first charge, and has no attraction between electron and hole. Each method's edges are its own highest filled and lowest empty levels of the same cell with nothing added. They can be tail states, and they and the film's own traps can lie on the miscoordinated atoms that a fast quench leaves. U is the level at which a charge gains an electron less that at which it loses one. It is given only at sites where every carrier is on or beside the defect, so its mean needn't be the difference of the mean levels. A carrier counts as spread if under about half of it lies in a sphere of 15 atoms' volume. So small a cell can't hold a shallow, hydrogen-like state. A state with no unpaired electron is spin-restricted. Each method has its own state of each charge, which is the lowest that it found, except that one with a spread carrier has to be 0.7 eV lower to count, and one with a carrier trapped elsewhere 0.5 eV. Charges that weren't tried can be lower, as the film itself can trap further carriers. A bond is any contact within 0.45 Å of the covalent radii's sum that no third atom bridges at over 80°. Formation energies have the Fermi level at the method's own valence edge, and exchange atoms with O₂ molecules. They leave out what the glass itself gained, where undoing the defect shows a gain. An atom's spin or share is that in its Voronoi cell.", "charges_tried": ["+1", "0", "−1", "−2"], "site": "2 of 6", "place_angstrom": [1.03, 4.88, 5.46], "the_host_cells_atoms_by_number_of_bonds_in_r2scan": {"Hf": {"5": 3, "6": 8, "7": 5, "8": 2}, "O": {"2": 35, "3": 32, "4": 5}, "Si": {"4": 18}}, "structure_before_relaxing_made_from_the_r2scan_host": {"lattice_angstrom": [[11.216, -0.168, -0.146], [-0.168, 11.274, -0.493], [-0.139, -0.49, 11.715]], "positions_angstrom": {"Hf1": [1.93, 1.25, 8.39], "Hf2": [2.91, 9.06, 1.54], "Hf3": [10.09, 8.39, 4.92], "Hf4": [0.16, 4.84, 1.02], "Hf5": [9.53, 5.81, 10.0], "Hf6": [2.87, 10.13, 9.76], "Hf7": [6.29, 4.38, 2.33], "Hf8": [3.73, 6.86, 9.02], "Hf9": [10.75, 9.46, 1.72], "Hf10": [5.75, 0.67, 1.84], "Hf11": [1.45, 8.65, 7.02], "Hf12": [9.83, 2.53, 3.53], "Hf13": [9.43, 9.12, 8.58], "Hf14": [6.83, 5.53, 8.17], "Hf15": [1.08, 7.36, 10.75], "Hf16": [6.08, 7.21, 0.32], "Hf17": [0.97, 0.13, 5.03], "Hf18": [6.47, 8.53, 9.3], "O19": [9.74, 5.62, 2.14], "O20": [7.27, 0.01, 6.18], "O21": [1.06, 9.47, 5.3], "O22": [1.35, 10.7, 2.19], "O23": [5.61, 6.73, 10.04], "O24": [9.31, 8.12, 2.23], "O25": [11.22, 6.27, -0.28], "O26": [7.49, 9.39, 7.6], "O27": [4.58, 8.04, 1.12], "O28": [2.6, 1.83, 1.89], "O29": [9.45, 2.21, 8.17], "O30": [4.78, 4.81, 3.42], "O31": [7.71, 4.03, 3.76], "O32": [6.89, 4.81, 6.34], "O33": [3.09, 2.79, 7.92], "O34": [0.94, 1.02, 6.74], "O35": [7.64, 3.45, 0.33], "O36": [2.51, 5.75, 4.5], "O37": [10.19, -0.3, 8.95], "O38": [7.93, 9.89, 9.94], "O39": [8.47, 1.25, 4.09], "O40": [7.17, 4.47, 9.86], "O41": [9.7, 3.88, 11.03], "O42": [3.83, 0.64, 9.33], "O43": [7.16, 6.43, 2.04], "O44": [5.62, 9.14, 5.75], "O45": [0.48, 1.97, 9.48], "O46": [6.55, 2.37, 5.43], "O47": [9.89, 2.95, 1.48], "O48": [4.76, 4.96, 8.35], "O49": [11.25, 4.01, 7.08], "O50": [0.69, 6.78, 6.68], "O51": [2.0, 0.77, -0.49], "O52": [8.05, 7.11, 8.97], "O53": [5.71, 2.35, 10.27], "O54": [11.26, 1.35, 3.76], "O55": [1.95, -0.84, 8.53], "O56": [7.51, 0.28, 1.08], "O57": [3.42, 7.96, 6.87], "O58": [9.55, 10.2, 0.39], "O59": [0.28, 7.05, 3.86], "O60": [8.51, 6.8, -0.02], "O61": [8.97, 4.82, 8.13], "O62": [2.76, 0.8, 4.42], "O63": [4.92, 6.66, 5.15], "O64": [4.0, 4.26, 5.93], "O65": [10.4, 7.92, 9.88], "O66": [4.52, 8.95, 9.31], "O67": [2.79, 6.28, 10.58], "O68": [2.41, 8.95, 11.32], "O69": [0.91, 8.43, 1.08], "O70": [9.02, 3.35, 5.86], "O71": [3.8, 10.9, 1.83], "O72": [0.2, 5.91, 9.16], "O73": [5.77, 7.29, 7.58], "O74": [6.1, 0.27, 3.76], "O75": [1.98, 8.13, 9.0], "O76": [10.45, 9.96, 3.64], "O77": [1.57, 5.7, 2.08], "O78": [9.32, 1.36, 10.7], "O79": [4.89, 0.57, -0.14], "O80": [2.42, 5.34, 7.86], "O81": [9.3, 6.49, 4.73], "O82": [10.82, 4.25, 3.93], "O83": [3.54, 2.85, -0.38], "O84": [6.97, 9.04, -0.13], "O85": [8.25, 8.99, 5.14], "O86": [5.72, 2.57, 1.97], "O87": [-0.79, 8.85, 7.06], "O88": [5.74, 5.06, 0.31], "O89": [2.63, 7.98, 3.17], "O90": [1.11, 3.29, 0.37], "Si91": [7.08, 0.92, 4.85], "Si92": [2.23, 2.15, 0.32], "Si93": [10.29, 5.73, 3.76], "Si94": [9.19, 3.06, 0.0], "Si95": [7.47, 3.69, 5.36], "Si96": [4.91, 7.8, 6.26], "Si97": [8.21, -0.95, 0.35], "Si98": [8.7, 6.79, 1.59], "Si99": [3.6, 4.21, 7.48], "Si100": [6.42, 3.61, 10.97], "Si101": [4.05, 5.35, 4.75], "Si102": [7.13, 9.71, 6.02], "Si103": [10.17, 1.27, 9.29], "Si104": [1.81, 6.64, 3.36], "Si105": [4.61, 1.87, -1.09], "Si106": [2.7, 0.56, 2.85], "Si107": [0.77, 5.55, 7.69], "Si108": [9.69, 3.58, 7.34], "O109": [1.03, 4.88, 5.46]}}, "gap_in_hse06_ev": 6.01, "gap_in_r2scan_ev": 4.84, "levels": [{"charges": "+1/0", "above_valence_edge_in_hse06_ev": 1.13, "below_conduction_edge_in_hse06_ev": 4.88, "above_valence_edge_in_r2scan_ev": 0.32}, {"charges": "0/−1", "above_valence_edge_in_hse06_ev": 2.6, "below_conduction_edge_in_hse06_ev": 3.41, "above_valence_edge_in_r2scan_ev": 1.58}, {"charges": "−1/−2", "above_valence_edge_in_hse06_ev": 2.29, "below_conduction_edge_in_hse06_ev": 3.72, "above_valence_edge_in_r2scan_ev": 1.53}, {"charges": "0/−2", "above_valence_edge_in_hse06_ev": 2.44, "below_conduction_edge_in_hse06_ev": 3.57, "above_valence_edge_in_r2scan_ev": 1.55}], "vertical_levels": [{"from_charge": "+1", "to_charge": "0", "above_valence_edge_in_hse06_ev": 3.08, "below_conduction_edge_in_hse06_ev": 2.93}, {"from_charge": "−1", "to_charge": "−2", "above_valence_edge_in_hse06_ev": 4.31, "below_conduction_edge_in_hse06_ev": 1.7}, {"from_charge": "−2", "to_charge": "−1", "above_valence_edge_in_hse06_ev": 0.76, "below_conduction_edge_in_hse06_ev": 5.25}], "u_by_charge_in_hse06_ev": {"0": 1.47, "−1": -0.31}, "states_in_hse06": [{"charge": "+1", "unpaired_electrons": 1, "carriers": "on or beside the defect", "lowest_of_the_charges_tried_at_fermi_levels": "below 1.13 eV", "formation_energy_in_hse06_ev": -0.86, "formation_energy_in_r2scan_ev": -0.21, "correction_included_in_hse06_ev": 0.27, "bonds_of_the_added_O": "O at 1.31, Hf at 2.17, Hf at 2.40 Å", "O_atoms_that_moved_over_1.2_angstrom_and_may_have_moved_the_defect": 2, "new_bonds_between_anions": ["O54–O109 at 1.31 Å"], "atoms_with_most_spin": [{"atom": "O54", "spin": 0.54, "from_the_added_atom_angstrom": 1.3, "bonds": "O at 1.31, Hf at 2.23, Hf at 2.54 Å"}, {"atom": "O109", "spin": 0.44}], "unpaired_electrons_tried_in_either_method": [1, 3], "starts": {"HSE06": 1, "r²SCAN": 25}, "largest_force_ev_per_angstrom": 0.042, "relaxed_positions_of_atoms_that_moved_over_0.15_angstrom": {"Hf3": [9.74, 8.3, 4.79], "Hf12": [9.6, 2.6, 3.4], "Hf17": [1.37, -0.16, 5.14], "O21": [1.93, 9.53, 5.44], "O22": [1.48, 10.69, 2.33], "O24": [9.37, 8.13, 2.44], "O30": [4.92, 4.79, 3.49], "O31": [7.82, 3.89, 3.71], "O44": [5.43, 9.2, 5.88], "O54": [10.63, 0.74, 2.71], "O57": [3.39, 7.75, 7.03], "O58": [9.56, 10.03, 0.42], "O60": [8.55, 6.92, 0.06], "O62": [2.89, 0.92, 4.4], "O65": [10.42, 7.94, 9.73], "O76": [10.76, 9.79, 3.85], "O81": [9.27, 6.34, 4.7], "O85": [7.96, 8.95, 5.04], "O87": [-0.79, 8.9, 6.81], "Si102": [6.96, 9.73, 6.04], "O109": [0.02, 1.39, 3.91]}}, {"charge": "0", "unpaired_electrons": 0, "carriers": "on or beside the defect", "lowest_of_the_charges_tried_at_fermi_levels": "above 1.13 eV and below 2.44 eV", "formation_energy_in_hse06_ev": 0.27, "formation_energy_in_r2scan_ev": 0.12, "bonds_of_the_added_O": "O at 1.46, Hf at 2.02, Hf at 2.23 Å", "O_atoms_that_moved_over_1.2_angstrom_and_may_have_moved_the_defect": 2, "new_bonds_between_anions": ["O54–O109 at 1.46 Å"], "unpaired_electrons_tried_in_either_method": [0, 2], "starts": {"HSE06": 2, "r²SCAN": 28}, "largest_force_ev_per_angstrom": 0.025, "relaxed_positions_of_atoms_that_moved_over_0.15_angstrom": {"Hf3": [9.76, 8.25, 4.77], "Hf9": [10.8, 9.65, 1.83], "Hf12": [9.8, 2.34, 3.31], "Hf17": [1.33, -0.09, 5.15], "O21": [1.87, 9.57, 5.45], "O22": [1.55, 10.65, 2.39], "O24": [9.38, 8.15, 2.45], "O30": [4.91, 4.78, 3.49], "O31": [7.8, 3.92, 3.7], "O39": [8.54, 1.2, 4.22], "O44": [5.44, 9.19, 5.86], "O54": [10.7, 0.58, 2.55], "O57": [3.39, 7.78, 7.03], "O58": [9.52, 9.97, 0.39], "O59": [0.29, 6.86, 3.97], "O60": [8.55, 6.94, 0.05], "O62": [2.94, 0.91, 4.44], "O65": [10.41, 7.94, 9.73], "O69": [0.87, 8.6, 1.07], "O76": [10.76, 9.76, 3.88], "O81": [9.25, 6.28, 4.69], "O82": [10.78, 4.04, 3.8], "O85": [7.98, 8.91, 5.04], "O87": [-0.81, 8.88, 6.82], "Si93": [10.31, 5.56, 3.74], "Si102": [6.97, 9.7, 6.02], "Si106": [2.84, 0.6, 2.89], "O109": [0.17, 1.32, 3.84]}}, {"charge": "−1", "unpaired_electrons": 1, "carriers": "on or beside the defect", "formation_energy_in_hse06_ev": 2.87, "formation_energy_in_r2scan_ev": 1.7, "correction_included_in_hse06_ev": 0.07, "bonds_of_the_added_O": "Hf at 1.89, Hf at 2.06 Å", "O_atoms_that_moved_over_1.2_angstrom_and_may_have_moved_the_defect": 2, "atoms_with_most_spin": [{"atom": "O54", "spin": 0.64, "from_the_added_atom_angstrom": 2.2, "bonds": "Hf at 2.05, Hf at 2.08 Å"}, {"atom": "O109", "spin": 0.36}], "unpaired_electrons_tried_in_either_method": [1], "starts": {"HSE06": 1, "r²SCAN": 25}, "largest_force_ev_per_angstrom": 0.036, "relaxed_positions_of_atoms_that_moved_over_0.15_angstrom": {"Hf3": [9.81, 8.22, 4.75], "Hf9": [10.79, 9.67, 1.81], "Hf10": [5.89, 0.66, 1.79], "Hf12": [10.06, 2.11, 3.22], "Hf13": [9.43, 9.12, 8.42], "Hf17": [1.36, -0.03, 5.16], "O21": [1.84, 9.53, 5.43], "O22": [1.59, 10.64, 2.38], "O24": [9.35, 8.14, 2.46], "O34": [1.15, 0.97, 6.79], "O39": [8.61, 1.26, 4.17], "O44": [5.47, 9.16, 5.82], "O47": [9.95, 3.01, 1.3], "O54": [10.64, 0.44, 2.18], "O56": [7.67, 0.25, 1.03], "O57": [3.4, 7.78, 7.01], "O58": [9.48, 9.77, 0.34], "O59": [0.23, 6.85, 3.94], "O62": [3.04, 0.85, 4.44], "O65": [10.44, 7.95, 9.71], "O69": [0.89, 8.6, 1.06], "O74": [6.27, 0.27, 3.7], "O76": [10.78, 9.76, 3.86], "O81": [9.24, 6.26, 4.69], "O82": [10.74, 4.02, 3.71], "O84": [6.86, 9.09, -0.22], "O85": [8.01, 8.85, 5.02], "O87": [-0.8, 8.89, 6.81], "Si93": [10.26, 5.52, 3.71], "Si106": [2.89, 0.57, 2.89], "O109": [0.36, 1.46, 4.16]}}, {"charge": "−2", "unpaired_electrons": 0, "lowest_of_the_charges_tried_at_fermi_levels": "above 2.44 eV", "formation_energy_in_hse06_ev": 5.16, "formation_energy_in_r2scan_ev": 3.22, "correction_included_in_hse06_ev": 0.49, "bonds_of_the_added_O": "Hf at 1.87, Hf at 1.97 Å", "O_atoms_that_moved_over_1.2_angstrom_and_may_have_moved_the_defect": 2, "unpaired_electrons_tried_in_either_method": [0], "starts": {"HSE06": 2, "r²SCAN": 15}, "largest_force_ev_per_angstrom": 0.013, "relaxed_positions_of_atoms_that_moved_over_0.15_angstrom": {"Hf1": [1.97, 1.24, 8.61], "Hf3": [9.84, 8.21, 4.71], "Hf9": [10.75, 9.76, 1.79], "Hf10": [5.91, 0.65, 1.8], "Hf12": [10.21, 1.95, 3.15], "Hf13": [9.43, 9.12, 8.41], "Hf17": [1.33, 0.07, 5.19], "O21": [1.78, 9.55, 5.44], "O22": [1.59, 10.67, 2.42], "O24": [9.3, 8.15, 2.49], "O31": [7.56, 4.15, 3.78], "O34": [1.21, 0.92, 6.91], "O39": [8.65, 1.25, 4.1], "O47": [9.98, 3.0, 1.25], "O54": [10.62, 0.4, 2.04], "O55": [1.89, -0.87, 8.71], "O56": [7.66, 0.2, 1.03], "O57": [3.4, 7.8, 7.0], "O58": [9.4, 9.58, 0.32], "O59": [0.24, 6.86, 3.89], "O62": [3.05, 0.9, 4.46], "O65": [10.45, 7.96, 9.69], "O69": [0.89, 8.65, 1.05], "O70": [9.03, 3.51, 5.85], "O71": [3.95, 10.93, 1.8], "O74": [6.3, 0.24, 3.7], "O76": [10.74, 9.81, 3.86], "O78": [9.17, 1.41, 10.54], "O81": [9.29, 6.22, 4.68], "O82": [10.83, 4.03, 3.48], "O84": [6.79, 9.08, -0.26], "O85": [8.02, 8.78, 5.03], "O87": [-0.81, 8.89, 6.81], "O90": [1.24, 3.37, 0.37], "Si91": [7.25, 0.91, 4.81], "Si93": [10.27, 5.5, 3.65], "Si94": [9.19, 3.11, -0.15], "Si97": [8.23, -1.1, 0.28], "Si106": [2.9, 0.59, 2.92], "O109": [0.35, 1.63, 4.48]}}]}